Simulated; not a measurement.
{"formula": "ReCl3", "space_group": "R-3m", "property": "relaxed structure and ground state", "method": {"name": "PBE", "program": "dft", "in_general": "The crystal is relaxed with density functional theory in a plane-wave PAW code, using PBE, a GGA functional, with spin. DFT starts from a learned potential's guess (PET-MAD or PET-OMat) where that lies near the starting structure, and from the starting structure too where the guess goes far. A few collinear magnetic orders are tried wherever a moment survives, and the relaxation keeps the starting symmetry unless such an order lowers it. All this is at 0 K, for perfectly ordered crystals, without zero-point energy, spin–orbit coupling, a Hubbard U or long-range dispersion forces."}, "caution": "Some of these results are doubtful; see the notes after them.", "structure": {"cell": {"a": 10.339, "c": 24.894}, "sites": [["Re", "18h", 0.0786, 0.9214, 0.2836], ["Cl", "18h", 0.1054, 0.8946, 0.1949], ["Cl", "18h", 0.1061, 0.8939, 0.3778], ["Cl", "18h", 0.1559, 0.8441, 0.7155]], "relaxed_in": "PBE", "starting_structure": "a measured one from the Crystallography Open Database", "before_relaxation": {"space_group": "R-3m", "cell": {"a": 10.33, "c": 20.36}, "sites": [["Re", "18h", 0.0803, 0.9197, 0.2738], ["Cl", "18h", 0.0957, 0.9043, 0.1622], ["Cl", "18h", 0.1041, 0.8959, 0.3898], ["Cl", "18h", 0.1585, 0.8415, 0.7213]]}}, "values": {"volume_Å3_per_atom": 32.0, "density_g_per_cm3": 3.79, "formation_energy_eV_per_atom": -0.735, "band_gap_eV": 1.09, "least_direct_gap_eV": 1.14, "magnetic_order": "none"}, "measured": ["Measured at an unlisted temperature: a = 10.330 Å and c = 20.360 Å (Cotton and Mague, Inorganic Chemistry 3, 1402, 1964; COD 4343759). The relaxed volume is 22.5% larger. In the measured cell, the relaxed fractional coordinates put the farthest atom 0.69 Å from its measured place. One Re atom's 2 nearest Re in the measured crystal lie at a mean of 2.49 Å, and in the relaxed one the same atoms lie at a mean of 2.44 Å. Either the calculation or the measurement may be at fault, since published coordinates are often much less sure than the cell."], "notes_on_the_results": {"notes": ["Relaxed ReCl₃: space group R-3m, 24 atoms in the primitive cell, 32.00 Å³ per atom, 3.79 g/cm³", "Neighbours: Re has 5 Cl at 2.26 to 2.67 Å and 2 Re at 2.44 Å. Cl1 has 1 Re at 2.26 Å. Cl2 has 2 Re at 2.39 and 2.67 Å (105° apart). Cl3 has 2 Re at 2.42 Å (61° apart).", "The strongest bonds, judged by their lengths, form layers, and the shortest contact between those is Cl–Cl at 4.32 Å.", "DFT ends in this structure both from the starting structure and from a learned potential's guess.", "Formation energy: −0.735 eV per atom, from hcp Re (space group P6_3/mmc) and Cl₂ molecules.", "Magnetism: no moments. No lower state came from starting with parallel or opposed spins.", "Band gap (PBE): 1.09 eV, indirect, from a point near k = (0.33, 0.25, 0.08) to the zone-boundary point k = (0, 0, 1.5). The least direct gap is 1.14 eV, at the zone-boundary point k = (0, 0, 1.5). Here k is in the reciprocal axes of the conventional cell."], "on_the_method": {"caveats": ["Its layers, chains or molecules are all but unbound in this functional, so its volume probably depends on where the relaxation stopped."]}}, "run_times": {"this_calculation": ["PBE single point, 4 runs (24 atoms): from 8 s (2×2×2 k-mesh, light settings) to 16 s (2×2×2 k-mesh, spin-polarised, light settings) on 4 vCPUs (AMD EPYC), summing to 55 s.", "PBE relaxation, 2 runs (24 atoms): 7 s (4×4×4 k-mesh, 2 steps) and 13 s (3×3×3 k-mesh, 9 steps) on 16 vCPUs (AMD EPYC).", "PBE relaxation, 3 runs (24 atoms): from 11 s (16 k-points, 2 steps) to 28 s (3×3×3 k-mesh, 10 steps) on 4 vCPUs (AMD EPYC), summing to 50 s.", "PBE single point with band energies (24 atoms, 16 k-points, bands at 13 k-points): 16 s on 4 vCPUs (AMD EPYC).", "PBE single point with band energies (24 atoms, 16 k-points, bands at 22 k-points): 8 s on 16 vCPUs (AMD EPYC).", "Together these used 16 vCPU-minutes."]}}